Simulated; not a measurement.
{"formula": "La3SnTe2", "space_group": "Immm", "property": "phonon-limited electrical resistivity", "method": {"name": "Harmonic phonons and their coupling to the electrons by linear response in PBEsol, with spin–orbit coupling, and then the Boltzmann equation, whose result our own script scales to the converged plasma energy", "program": "dft", "known_error": "In our tests on 16 heavy metals it gave 0.6 to 1.3 times the measured resistivities, and typically 0.85 times."}, "notes": ["The mesh of phonons stands for a supercell 14 Å wide. The electrons' smearing of 0.4 eV, with which the phonons were calculated, can hide a weak charge-density wave. For the sums over the Fermi surface, the phonons and their coupling were interpolated onto a much denser mesh.", "The resistivity that is given without an axis is the inverse of the conductivity's mean over directions, the mean free path is a mean too, and the plasma energy a root mean square.", "In our tests on 19 superconductors, which were without spin–orbit coupling, λ in PBEsol missed the value inferred from experiment by a factor of 1.4 on average.", "It's in PBEsol since we don't run r²SCAN's linear response with spin–orbit coupling."], "caution": "Some of these results are doubtful; see the notes after them.", "structure": {"cell": {"a": 4.619, "b": 6.492, "c": 13.804}, "sites": [["La", "2a", 0, 0, 0], ["La", "4i", 0, 0, 0.3389], ["Sn", "2d", 0.5, 0, 0.5], ["Te", "4j", 0.5, 0, 0.168]], "relaxed_in": "r²SCAN+rVV10", "starting_structure": "a calculated one from the Alexandria database"}, "values": {"resistivity_300K_microohm_cm": 29, "resistivity_by_axis_300K_microohm_cm": {"a": 32, "b": 27, "c": 30}, "resistivity_rise_300K_percent_per_K": 0.35, "resistivity_77K_microohm_cm": 5.6, "resistivity_of_8nm_wire_along_best_of_three_axes_300K_microohm_cm": 44, "current_weighted_mean_free_path_300K_nm": 9.8, "drude_lifetime_300K_fs": 17, "electronic_thermal_conductivity_by_wiedemann_franz_300K_W_per_m_K": 25, "plasma_energy_eV": 3.1, "plasma_energy_by_axis_eV": {"a": 2.9, "b": 3.3, "c": 3.1}, "root_mean_square_fermi_speed_1e6_m_per_s": 0.55, "states_of_both_spins_at_fermi_level_per_eV_per_atom": 0.4, "electron_phonon_coupling_lambda": 0.2, "transport_electron_phonon_coupling": 0.24, "phonon_energy_below_which_half_of_the_transport_coupling_lies_meV": 14, "phonon_energy_below_which_half_of_the_resistivity_at_77K_lies_meV": 13}, "ground_state": {"method": "r²SCAN+rVV10", "program": "dft", "energy_above_hull_meV_per_atom": 0, "magnetic_order": "none"}, "notes_on_the_results": {"notes": ["The values aren't for the structure given, but for the one to which it relaxes again in PBEsol without dispersion forces or spin–orbit coupling, where its volume is 3.6% smaller.", "In μΩ cm, the resistivity is 1207 times the transport coupling, λ_tr, over the square of the plasma energy in eV, times 0.98 for how fully 300 K excites the phonons, and times 0.99 for the rest: the current favours the states that scatter least, and the bands change within kT of the Fermi level. The rise with temperature and the value at 77 K are by Ziman's formula, which at 77 K lay 10 to 80% above the full Boltzmann equation in our tests.", "The wire is a square one along b, the best of three directions at right angles, whose walls scatter every electron diffusely. Wires in other directions may differ: in our two tests on cubic metals, they gave up to 7% more in NiAl, and about twice as much in ReO₃.", "The mean free path isn't scaled to the converged plasma energy, and its convergence with the mesh for the Fermi surface wasn't checked. With an eighth of the points on the mesh for the Fermi surface, the resistivity comes out 3% lower, and changes by up to 4% along single directions, and the wire's differs by 2%. The full mesh's density of states is within 3% of the converged one. The phonons' own mesh wasn't refined. The phonons were calculated directly at none of the wavevectors that would double the primitive cell, so an instability there could be missed."]}, "run_times": {"this_property": ["PBEsol single point, 2 runs (6 atoms): 8 s (48 k-points) and 20 s (480 k-points) on 4 vCPUs (Intel Xeon).", "PBEsol relaxation (6 atoms, 192 k-points, 5 steps): 25 s on 4 vCPUs (Intel Xeon).", "PBEsol+SOC DFPT electron–phonon coupling with its ground state, Boltzmann resistivity and Eliashberg equations (6 atoms, 72 k-points, 9-point q-mesh, 1,944-point fine k- and q-mesh): 3.2 h on 60 vCPUs (Intel Xeon).", "Together these used 194 vCPU-hours."]}}